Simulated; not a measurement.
{"fragment": "SiH2F", "formula": "SiH2F", "face": "Mo(110)", "about": "Part of a network of reactions for the thermal atomic layer deposition of Mo on itself. The slab was cut from the crystal at rev-vdW-DF2's lattice (a = 3.149 Å), and is 6.7 Å thick, with its lowest 50% of atoms held. In rev-vdW-DF2's tests of this slab with Cl, CO and an adatom, a finer k-mesh than the energies' moved an energy of adsorption by up to 0.03 eV (1.5%), a wider cell (where the site was the same) by 0.02 eV (0.8%), and more held layers by 0.02 eV (0.9%), where the percentages are of those energies' mean size. ", "method": "Plane-wave PAW DFT. rev-vdW-DF2 made the structures and vibrations, from starts that learned potentials proposed, and r²SCAN+rVV10, optB88-vdW and RPBE are single points on those structures. optB88-vdW is close kin to rev-vdW-DF2, so their agreement shows little, and RPBE has no dispersion, so it binds large fragments too weakly. A star marks what is adsorbed. Each fragment is alone in its cell on a clean face, where a film that grows is crowded and rough. Energies are electronic, with no zero-point energy unless they say so. The slab is Mo64, with its lowest 32 atoms held, in a cell of 1.12 nm² by 22.5 Å, with a dipole correction. Its k-mesh is 2×2 shifted for structures and 3×3 for energies, which are extrapolated from a Gaussian smearing of 0.2 eV. Each energy had a search for lower electronic states. rev-vdW-DF2's also tested for a magnet, and the other methods have spin only where it found one. Free molecules and solids were relaxed in rev-vdW-DF2 too, in cells and meshes of their own, and each method has one cutoff for them and the slab. Atoms count as bonded within 1.22 times the sum of their covalent radii plus 0.1 Å, and hollows of different stacking aren't told apart. Wavenumbers are with the slab held still, so by the reduced mass the stretch of a bond to one of its atoms is too low, by up to about half where that atom is much the lighter.", "search": "The learned potential PET-MAD relaxed 40 starts, which were made by docking it at random sites. It then tried 16 changes to the lowest. Another learned potential relaxed 96 more starts. DFT relaxed 2 of the proposed structures.", "known_errors": ["Against 9 binding energies of H, O and small molecules on Ru, Rh and Ir, derived from measurements, the mean absolute error was 0.33 eV (29% of the mean size) in rev-vdW-DF2, 0.49 (43%) in r²SCAN+rVV10, 0.33 (29%) in optB88-vdW and 0.29 (25%) in RPBE. In rev-vdW-DF2, all of them were too strong. RPBE's error is mostly that of NH₃ and two alkanes, which it binds too weakly or not at all. In rev-vdW-DF2, 7 differences between them of over 0.2 eV (0.61 on average) were 25% off, and 100% had the right sign. So rev-vdW-DF2 missed our pass mark (0.2 eV and 25%, with differences under 50% off and 85% right in sign). Trends between faces are barely tested. No measured case had a halogen, a precursor or a large ligand, or was on Mo or a compound.", "A random 75 early fragments were searched again, about three times as hard and from another seed. In rev-vdW-DF2 that found a state over 0.1 eV lower (3% of a mean formation energy) in 6 of them, by at most 0.8 eV. The larger ones among them had had about 50 to 65 starts on PET-MAD, where later ones have 112."], "first_starts_that_became_something_else_on_PET-MAD": {"SiF* + 2 H*": 20, "SiHF* + H*": 4}, "formation_energy_eV": {"reaction": "HF(g) + SiH4(g) → SiH2F* + 1.5 H2(g)", "rev-vdW-DF2": -3.25, "r²SCAN+rVV10": -3.57, "optB88-vdW": -3.14, "RPBE": -2.62, "range": "0.95 eV, 30% of their mean size (0.43 eV without RPBE)", "signs": "agree"}, "in_rev-vdW-DF2": {"bonded": "Si to 3 Mo; H to 1 Mo (×2)", "bonds_to_the_slab_Å": {"Si2–Mo(s)": [2.49, 2.49, 2.59], "H3–Mo(s)": [1.86], "H4–Mo(s)": [1.86]}, "own_bonds_Å": {"F1–Si2": 1.61, "Si2–H3": 1.75, "Si2–H4": 1.75}, "bader_charge_e": -0.62, "bader_charges_e": {"F1": -0.85, "Si2": 1.28, "H3": -0.52, "H4": -0.52}, "work_function_eV": {"clean": 4.84, "with_it": 5.04}, "d_band_centre_of_the_bonded_atoms_when_clean_eV": -0.21, "largest_move_of_a_slab_atom_Å": 0.1, "wavenumbers_cm-1": "62 94 196 217 257 301 332 853 873 891 1451 1488", "poses_and_their_eV_above_it_on_the_structures_mesh": [["Si to 3 Mo; H to 1 Mo (×2)", 0.0], ["Si to 3 Mo; H to 1 Mo (×2)", 0.04]], "structure_Å": "F1 0.00 0.00 3.50; Si2 0.01 -0.01 1.89; H3 1.70 0.42 1.74; H4 0.18 -1.74 1.74; Mo(s) -0.56 -1.57 0.04; Mo(s) -1.50 1.06 0.08; Mo(s) 1.29 1.05 0.04"}, "run_times": ["a search for a fragment's poses with the learned potential PET-MAD (68 atoms): 89 s on 16 vCPUs (AMD EPYC).", "relaxations with a learned potential, and not DFT (68 atoms): 13 s on one shared H100.", "rev-vdW-DF2 relaxation of a slab, 3 runs (64 to 68 atoms): 29 to 64 s each on 16 vCPUs (AMD EPYC).", "rev-vdW-DF2 single point on a slab, with a search for lower electronic states, 3 runs (64 to 68 atoms): 19 to 273 s each on 16 vCPUs (AMD EPYC).", "r²SCAN+rVV10 single point on a slab, with a search for lower electronic states, 2 runs (64 to 68 atoms): 103 to 123 s each on 16 vCPUs (AMD EPYC).", "optB88-vdW single point on a slab, with a search for lower electronic states, 2 runs (64 to 68 atoms): 37 to 53 s each on 16 vCPUs (AMD EPYC).", "RPBE single point on a slab, with a search for lower electronic states, 2 runs (64 to 68 atoms): 32 to 35 s each on 16 vCPUs (AMD EPYC).", "rev-vdW-DF2 force constants of an adsorbate by finite differences in the DFT code (68 atoms): 224 s on 16 vCPUs (AMD EPYC)."]}